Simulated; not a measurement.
{"formula": "TiO2", "space_group": "Pbcn", "property": "point defect", "of": {"defect": "N on O's site"}, "method": {"name": "HSE06 supercell at one k-point, with the atoms held where r²SCAN left them after a search in PBEsol, and corrected for its size", "program": "VASP 6.6.1, with our DFT code for the band gap and the permittivities, and pydefect 0.10.1 for the correction", "known_error": "Only two deep acceptors' levels were checked, which were 0.06 and 0.13 eV deeper than measured."}, "notes": ["Charges from +3 to −1 were calculated, in a supercell of 96 atoms whose images lie 10.6 Å apart. There, at one mean-value k-point, away from Γ, VASP relaxed 16 defect structures with PBEsol, and then, with r²SCAN, the best at each charge that the defect held. A relaxation stops, often at its first step in the second functional, once it is predicted to gain under 4 meV more in the first or 8 meV in the second, and that gain is counted. One that runs out of steps may have up to 50 meV left. The size correction (after Kumagai and Oba) uses a static permittivity of 31 to 88 by axis.", "VASP then ran HSE06 on six of the defect's structures and on the perfect cell, with the atoms held. Those are the states that were stable in r²SCAN or might become so, and the hybrid hasn't tested any other charge. The valence-band top is the perfect cell's highest level, moved by r²SCAN's step from its k-point to the true top, and the gap of 4.2 eV is HSE06's by our DFT code.", "In such a compound of Ti, HSE06's gap may be too wide as well as too narrow, and the levels' depths err with it.", "The remaining notes are on the crystal's structure and ground state.", "A real form can lie above another if it is made at high pressure or temperature. DFT can also misrank two forms, as r²SCAN puts rutile above anatase, and hcp Co above bcc.", "In a wide-gap oxide of Ti, V, Nb, Ta, Mo or W, the gap in r²SCAN is typically 0 to 15% below the measured edge of absorption, by our tests."], "caution": "Some of these results are doubtful; see the notes after them.", "structure": {"cell": {"a": 4.545, "b": 5.513, "c": 4.894}, "sites": [["Ti", "4c", 0, 0.1757, 0.25], ["O", "8d", 0.2289, 0.1182, 0.5808]], "relaxed_in": "r²SCAN", "starting_structure": "a measured one from the Crystallography Open Database"}, "values": {"host_band_gap_eV": 4.19, "stable_charges": [3, 1, -1], "further_charges_may_be_stable": true, "transition_levels": [{"charges": "+3/+1", "above_valence_band_eV": 1.8, "below_conduction_band_eV": 2.39}, {"charges": "+1/-1", "above_valence_band_eV": 1.99, "below_conduction_band_eV": 2.21}]}, "ground_state": {"method": "r²SCAN", "program": "our DFT code", "energy_above_hull_meV_per_atom": 8, "magnetic_order": "none"}, "notes_on_the_results": {"notes": ["As the Fermi level rises through the gap, the defect's charge goes from +3 to +1, then −1. (+3/+1) lies 1.80 eV above the valence-band top and 2.39 eV below the conduction-band bottom. It takes more than one electron at once (negative U), and there the charge +2 lies 0.19 eV higher. (+1/−1) lies 1.99 eV above the valence-band top and 2.21 eV below the conduction-band bottom. It takes more than one electron at once (negative U), and there the charge 0 lies 0.18 eV higher.", "Counting from the valence-band top, the study from r²SCAN's energies, in the same gap, has (+3/+1) at 1.70 eV; (+1/−1) at 1.80 eV.", "At a charge of −1, it has 3 Ti at 1.86 to 1.96 Å, where O had 3 Ti at 1.87 to 2.10 Å. At a charge of +1, it has 1 O at 1.45 Å and 2 Ti at 2.04 to 2.12 Å, where O had 3 Ti at 1.87 to 2.10 Å (of which 1 Ti is now 2.08 Å away), and lies 0.6 Å off the site. At a charge of +3, with two unpaired electrons and 62% of the atoms' spin on one N, it has 1 O at 1.25 Å, where O had 3 Ti at 1.87 to 2.10 Å (of which 3 Ti are now 2.25 to 2.65 Å away), and lies 1.0 Å off the site.", "No charge more positive than +3 was calculated, though it may reach one, so a level may be missing. Each charge's spin was chosen at a k-point that splits degenerate levels, and in PBEsol unless another came close there, so a higher one may be the true one. Only the nearest neighbours are listed, so longer bonds may be left out.", "The remaining notes are on the crystal's structure and ground state.", "The crystal lies 8 meV per atom above another structure of this formula, a measured one (COD 7206075) in space group I4_1/amd."]}, "run_times": {"this_property": ["Our DFT code, r²SCAN single point (12 atoms, 72 k-points): 7 s on 4 vCPUs (AMD EPYC).", "Our DFT code, HSE06 single point with band energies (12 atoms, 54 k-points, bands at 4 k-points): 35 s on 16 vCPUs (AMD EPYC).", "Our DFT code, r²SCAN single point with band energies (12 atoms, 192 k-points, bands at 4 k-points): 8 s on 4 vCPUs (AMD EPYC).", "Our DFT code, r²SCAN DFPT Γ-point phonons, permittivity and Born charges with their ground state (12 atoms, 72 k-points, further k-points of its own for the field's response): 19 s on 16 vCPUs (AMD EPYC).", "pydefect, finite-size charge corrections, 28 runs: 2 to 4 s each on 4 vCPUs (AMD EPYC), summing to 68 s.", "Its runs, timed or not, include those on the perfect crystal, and the semilocal search for the defect's structures."]}}